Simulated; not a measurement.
{"formula": "Pb2Cu(OH)4Cl2", "space_group": "P4mm", "property": "magnetic ground state among collinear orders", "method": {"name": "r²SCAN+rVV10", "program": "dft", "known_error": "On insulators without a U in our tests, it told rightly whether a magnet has a net moment or is an antiferromagnet in 124 of 135, missed measured ordered moments by 0.4 μB on average, and gave an order to 9 of 22 that really have none. Its competing phases and elements may have used one too. Put on one zero, their energies agreed within 0.13 meV per atom in nine of ten, but about one magnetic run in fifty ended in another state."}, "notes": ["The moments are spins alone, and a site's is that within a sphere whose radius is about 0.4 of its atom's shortest bond.", "The values with spin–orbit coupling rest on a further run, with no atom moved and the spins started along c. All the others leave it out.", "r²SCAN binds monovalent Cu in oxides too weakly against divalent Cu and the metal, by about 0.1 eV for each Cu atom in our test against measurement. So it makes Cu₂O unstable against CuO and Cu, though the real one is stable. r²SCAN binds monovalent Cu in halides too weakly against divalent Cu and the metal, by 0.3 to 0.5 eV for each Cu atom in our tests against measurement. So it makes the real CuCl, CuBr and CuI unstable, and halides with less Cu too stable.", "Without a U, the gap in r²SCAN+rVV10 of a compound with moments on an open d shell can be several times too narrow."], "caution": "Some of these results are doubtful; see the notes after them.", "values": {"magnetic_order": "antiferromagnetic", "kind_of_order_is_decided_in_this_method": true, "net_moment_μB_per_formula_unit": 0.0, "site_moments_μB": {"Cu": [0.69, -0.69], "O": [0.03, -0.03]}, "with_spin_orbit": {"sizes_of_spin_moments_μB": {"Cu": 0.69}}, "without_it_on_the_same_k_points": {"sizes_of_spin_moments_μB": {"Cu": 0.69}}, "list_of_orders": [{"order": "the ground state's order (spins opposed in all of the Cu–Cu pairs at 5.45 Å and all at 5.84 Å)", "energy_meV_per_magnetic_atom": -9.1}, {"order": "spins opposed in none of the Cu–Cu pairs at 5.45 Å and all at 5.84 Å", "energy_meV_per_magnetic_atom": -8.9}, {"order": "spins opposed in all of the Cu–Cu pairs at 5.45 Å and half at 5.84 Å", "energy_meV_per_magnetic_atom": -4.8}, {"order": "spins opposed in none of the Cu–Cu pairs at 5.45 Å and half at 5.84 Å", "energy_meV_per_magnetic_atom": -4.6}, {"order": "parallel spins", "energy_meV_per_magnetic_atom": 0}]}, "structure": {"cell": {"a": 5.838, "c": 5.455}, "sites": [["Pb", "2c", 0.5, 0, 0], ["Cu", "1a", 0, 0, 0.3008], ["O", "4d", 0.235, 0.235, 0.2415], ["H", "4d", 0.3, 0.3, 0.3902], ["Cl", "1a", 0, 0, 0.7623], ["Cl", "1b", 0.5, 0.5, 0.6938]], "relaxed_in": "r²SCAN+rVV10", "starting_structure": "a measured one from the Crystallography Open Database"}, "ground_state": {"method": "r²SCAN+rVV10", "program": "dft", "energy_above_hull_meV_per_atom": 5}, "notes_on_the_results": {"notes": ["By their coarse meshes of k-points, the list's energies can be several meV off.", "Spins are opposed in all of the Cu–Cu pairs at 5.45 Å and in all at 5.84 Å. The spins form alternating (111) layers, 3.3 Å apart. The pairs that Cl bridges at over 140° are Cu–Cl–Cu at 5.45 Å (180°), all opposed.", "This is the lowest state found from seven collinear starts. The list's distances and energies, per Cu, are from rougher runs with fewer k-points, on the structure relaxed from parallel spins. With the two compared states relaxed and with the full k-points, this state lies 9.1 meV per Cu below parallel spins. The list leaves out further states, from −0.5 up."]}}